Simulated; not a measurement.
{"formula": "SnGe2Te2Se", "space_group": "Cmc2_1", "property": "Bader charges", "method": {"name": "r²SCAN+rVV10, with Bader's analysis of the density", "program": "our DFT code", "known_error": "In our tests on over 100 crystals, our DFT code's and VASP's mean charges of an element differed by 0.01 e in the median, and by about 0.3 e at most, in perchlorates, where our DFT code's match a calculation with all the electrons."}, "notes": ["A Bader charge is not an oxidation state: in a salt it's usually smaller, and in an alloy it also counts how the atoms share the space.", "Our own script averages the atoms' charges, and gives any maximum of the density on a bond between two like atoms of a non-metal or metalloid to those atoms.", "The values leave out spin–orbit coupling."], "caution": "The crystal's structure or ground state is in some doubt; see the notes after the results.", "values": {"mean_charges_e": {"Sn": 0.74, "Ge": 0.48, "Te": -0.47, "Se": -0.76}, "mean_basin_volumes_Å3": {"Sn": 32.8, "Ge": 25.2, "Te": 41.8, "Se": 33.2}}, "structure": {"cell": {"a": 11.629, "b": 11.333, "c": 6.115}, "sites": [["Sn", "4a", 0, 0.1656, 0], ["Ge", "8b", 0.1623, 0.3202, 0.4842], ["Te", "8b", 0.1735, 0.3507, 0.9551], ["Se", "4a", 0, 0.1726, 0.466]], "relaxed_in": "r²SCAN+rVV10", "starting_structure": "a calculated one from the Alexandria database"}, "ground_state": {"method": "r²SCAN+rVV10", "program": "our DFT code", "energy_above_hull_meV_per_atom": 147, "magnetic_order": "none"}, "notes_on_the_results": {"notes": ["The remaining notes are on the crystal's structure and ground state.", "In r²SCAN+rVV10, a gap as narrow as this crystal's is often half the real one, or less."]}, "run_times": {"this_property": ["Our DFT code, r²SCAN+rVV10 single point with Bader charges (12 atoms, 96 k-points): 62 s on 4 vCPUs (AMD EPYC)."]}}